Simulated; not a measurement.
{"formula": "V5Ru4Ir", "space_group": "P4/mmm", "property": "orbital make-up of the electronic states", "method": {"name": "r²SCAN, with Löwdin's projections of the states", "program": "our DFT code", "known_error": "In our tests on 61 crystals, our DFT code and VASP agreed within 0.05 eV on a centre and 1 point on a share nine times in ten, but another choice of orbitals often changes a share by 10 to 60% of itself, and typically moves a centre by 0.1 eV, or by 0.3 for an early metal's d and 0.7 for a metal's p."}, "notes": ["Our DFT code projects the states on free atoms' orbitals, made orthogonal by Löwdin's method, and our own script averages over energy, so counts and shares are approximate.", "A shell's centre is the mean energy of the middle 80% of its filled states, over all its element's atoms, and its marks are the means around their 10% and 90% points. Its count includes its share of the bonds, so a formally empty shell has one too.", "Energies are from the Fermi level, and states are counted down to −12 eV, or −17 for V 3d. A shell may have gaps between its marks, so its centre is a mean and needn't be a level. Weight in a distant band can pull a mark far out, and the centre too.", "Densities of states are of both spins, and are converged to about 5%, except beside narrow peaks and in dips. Those at the Fermi level are averaged over about 0.1 eV, so beside a steep edge they take in its tail.", "The rest of the states lies in shells that aren't named, such as most elements' outer s, or in no orbital, as between the atoms. Most metals' empty p shells aren't projected on, so their neighbours' counts and shares take in part of that weight.", "These states are calculated without spin–orbit coupling, which would split Ir 5d.", "The remaining notes are on the crystal's structure and ground state.", "r²SCAN can give a metal moments that are too large, or that the real one lacks, and can choose the wrong order."], "caution": "The crystal's structure or ground state is in some doubt; see the notes after the results.", "values": {"filled_shells": {"V 3d": {"electrons_per_atom": 3.8, "centre_eV": -2.65, "lower_mark_eV": -5.0, "upper_mark_eV": -0.4}, "Ru 4d": {"electrons_per_atom": 7.3, "centre_eV": -3.46, "lower_mark_eV": -5.2, "upper_mark_eV": -1.4}, "Ir 5d": {"electrons_per_atom": 8.0, "centre_eV": -3.63, "lower_mark_eV": -5.4, "upper_mark_eV": -1.4}}, "states_at_the_fermi_level_per_eV_per_atom": 0.9, "mean_states_per_eV_per_atom_in_ranges_from_the_fermi_level": {"−1.5 to 0 eV": 0.67, "−0.3 to 0 eV": 0.91, "0 to 0.3 eV": 1.14, "0 to 1.5 eV": 1.68}, "shares_at_the_fermi_level_percent": {"V 3d": 64, "Ru 4d": 23, "Ir 5d": 6, "the rest": 7}, "states_at_the_fermi_level_per_eV_per_atom_of_its_element": {"V 3d": 1.15, "Ru 4d": 0.51, "Ir 5d": 0.51}}, "structure": {"cell": {"a": 2.898, "c": 16.156}, "sites": [["V", "1a", 0, 0, 0], ["V", "2g", 0, 0, 0.195], ["V", "2g", 0, 0, 0.3931], ["Ru", "2h", 0.5, 0.5, 0.0978], ["Ru", "2h", 0.5, 0.5, 0.2864], ["Ir", "1d", 0.5, 0.5, 0.5]], "relaxed_in": "r²SCAN", "starting_structure": "a calculated one from the Alexandria database"}, "ground_state": {"method": "r²SCAN", "program": "our DFT code", "energy_above_hull_meV_per_atom": 82, "magnetic_order": "ferrimagnetic", "kind_of_order_is_decided_in_this_method": false}, "notes_on_the_results": {"notes": ["Within 1.5 eV of the Fermi level the density of states, per eV and atom and averaged over about 0.1 eV, is highest (2.07) at +1.00 eV. Within 1.5 eV of the Fermi level it is lowest (0.48) at −1.05 eV.", "The remaining notes are on the crystal's structure and ground state.", "The magnetic order is undecided, since the lowest states are too close to rank with confidence."]}, "run_times": {"this_property": ["Our DFT code, r²SCAN single point with density of states (10 atoms, 432 k-points, 2,116-point k-mesh for the density of states, spin-polarised): 27 s on 16 vCPUs (AMD EPYC)."]}}